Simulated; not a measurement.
{"formula": "BS2F3", "space_group": "C2/c", "property": "dielectric response", "method": {"name": "r²SCAN perturbation theory for the field, and r²SCAN+rVV10 finite displacements for the vibrations, at 0 K", "program": "dft", "known_error": "In our tests against measurements, in r²SCAN, electronic permittivities of main-group and closed-shell compounds were typically 4% too high (65 crystals)."}, "notes": ["The indices and the reflectance, at normal incidence, hold well below the gap and above the vibrations, and the polarisability is by Clausius and Mossotti's relation. A single permittivity is a mean over directions, and the single index and the reflectance follow from the mean electronic permittivity. The principal indices are listed lowest first, and the birefringence is their spread.", "Tensors have x along a and y in the plane of a and b, and a Born tensor is that of the atom at its site's listed position, with a row for each direction of the field. An element's sites are numbered in the structure's order.", "The listed frequencies are harmonic, at Γ and transverse, with each degenerate set given once, and a negative one is imaginary. Stability away from Γ wasn't calculated.", "The remaining notes are on the crystal's structure and ground state.", "The gap of a halide in r²SCAN+rVV10 is typically 25 to 35% too narrow, by our tests."], "caution": "Some of these results are doubtful; see the notes after them.", "values": {"static_permittivity": null, "electronic_permittivity": 3.05, "ionic_permittivity": null, "refractive_index": 1.75, "principal_refractive_indices": [1.469, 1.503, 2.172], "birefringence": 0.703, "reflectance_below_the_gap": 0.074, "electronic_polarisability_Å3_per_formula_unit": 10.5, "static_permittivity_tensor": null, "electronic_permittivity_tensor": [[2.29, 0, -0.57], [0, 2.26, 0], [-0.57, 0, 4.59]], "born_charges_e": [{"site": "B", "mean": 2.19, "tensor": [[2.45, 0, 0.48], [0, 2.59, 0], [0.46, 0, 1.54]]}, {"site": "S", "mean": 0.05, "tensor": [[0.05, -0.1, -0.02], [0.08, 0.03, 0.42], [-0.03, 0.06, 0.06]]}, {"site": "F1", "mean": -0.76, "tensor": [[-0.55, 0, -0.04], [0, -1.19, 0], [-0.06, 0, -0.54]]}, {"site": "F2", "mean": -0.76, "tensor": [[-1.0, -0.2, -0.21], [-0.18, -0.73, -0.09], [-0.17, -0.05, -0.56]]}], "infrared_active_frequencies_cm-1": [-11, 49, 69, 76, 77, 81, 109, 110, 469, 472, 566, 626, 878, 1392, 1460], "permittivity_that_each_adds": null, "other_optical_frequencies_cm-1": [61, 71, 74, 80, 93, 93, 108, 199, 253, 407, 421, 470, 474, 564, 662, 878, 1405, 1474], "highest_polar_longitudinal_frequency_cm-1": 1513}, "structure": {"cell": {"a": 8.245, "b": 9.477, "c": 5.752, "beta": 104.52}, "sites": [["B", "4e", 0, 0.0995, 0.25], ["S", "8f", 0.0636, 0.4195, 0.9196], ["F", "4e", 0, 0.9595, 0.25], ["F", "8f", 0.1411, 0.1671, 0.332]], "relaxed_in": "r²SCAN+rVV10", "starting_structure": "a calculated one from the Alexandria database"}, "ground_state": {"method": "r²SCAN+rVV10", "program": "dft", "energy_above_hull_meV_per_atom": 57, "magnetic_order": "none"}, "notes_on_the_results": {"notes": ["The static permittivity is too unsure to count as a result. A polar vibration, at 11i cm⁻¹, is too near zero to tell whether the crystal would distort, since for such a vibration a real frequency under 29 cm⁻¹ can't be told from an imaginary one. From the electrons and the real vibrations alone, the static permittivity would be 2.52 along b, and from 2.45 to 5.00 in the plane of a and c, with a mean of 3.32.", "The lowest optical vibration's kinetic energy is 90% F, and the highest one's 75% B and 25% F.", "By site, the lowest vibration's kinetic energy is 81% F1.", "The structure's symmetry forbids piezoelectricity.", "The remaining notes are on the crystal's structure and ground state.", "The crystal's relaxation moved far from the starting structure."]}, "run_times": {"this_property": ["r²SCAN+rVV10 finite-difference Γ-point phonons with their ground state (12 atoms, 75 k-points): 93 s on 16 vCPUs (Intel Xeon).", "r²SCAN DFPT permittivity and Born charges with their ground state (12 atoms, 75 k-points, further k-points of its own for the field's response): 15 s on 16 vCPUs (Intel Xeon).", "Together these used 29 vCPU-minutes."]}}